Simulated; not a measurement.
{"formula": "Fe3IBr7", "space_group": "P1", "property": "Bader charges", "method": {"name": "r²SCAN+U+rVV10 (U = 2.5 eV on Fe), with Bader's analysis of the density", "program": "our DFT code", "known_error": "In our tests on over 100 crystals, our DFT code's and VASP's mean charges of an element differed by 0.01 e in the median, and by about 0.3 e at most, in perchlorates, where our DFT code's match a calculation with all the electrons."}, "notes": ["Sites are numbered by element in the order of the structure's list, and are given only where an element's atoms differ by 0.05 e or more.", "A Bader charge is not an oxidation state: in a salt it's usually smaller, and in an alloy it also counts how the atoms share the space.", "Our own script averages the atoms' charges, and gives any maximum of the density on a bond between two like atoms of a non-metal or metalloid to those atoms.", "The values leave out spin–orbit coupling.", "The remaining notes are on the crystal's structure and ground state.", "In our tests on five chlorides and bromides, the gap in r²SCAN with a U was up to 1.5 eV too narrow.", "r²SCAN+U+rVV10 can choose the wrong magnetic order, or give one to a crystal that really has none.", "With a U, an order of the d orbitals can distort a crystal far more than it really does."], "values": {"mean_charges_e": {"Fe": 1.35, "I": -0.32, "Br": -0.53}, "charges_of_unlike_sites_e": {"Fe1": 1.21, "Fe2": 1.42, "Fe3": 1.42, "Br1": -0.55, "Br2": -0.5, "Br3": -0.55, "Br4": -0.54, "Br5": -0.55, "Br6": -0.55, "Br7": -0.51}, "mean_basin_volumes_Å3": {"Fe": 11.1, "I": 37.4, "Br": 33.7}}, "structure": {"cell": {"a": 6.265, "b": 7.513, "c": 7.513, "alpha": 60.39, "beta": 89.85, "gamma": 89.36}, "sites": [["Fe", "1a", 0, 0, 0], ["Fe", "1a", 0.0012, 0.506, 0.4927], ["Fe", "1a", 0.0026, 0.5058, 0.9981], ["I", "1a", 0.2813, 0.3389, 0.8281], ["Br", "1a", 0.229, 0.8196, 0.3338], ["Br", "1a", 0.2298, 0.3462, 0.3232], ["Br", "1a", 0.2296, 0.822, 0.8468], ["Br", "1a", 0.7522, 0.6656, 0.1663], ["Br", "1a", 0.7764, 0.1859, 0.1505], ["Br", "1a", 0.7778, 0.188, 0.6585], ["Br", "1a", 0.7794, 0.6644, 0.6693]], "relaxed_in": "r²SCAN+U+rVV10 (U = 2.5 eV on Fe)", "starting_structure": "a calculated one from the Alexandria database"}, "ground_state": {"method": "r²SCAN+U+rVV10", "program": "our DFT code", "energy_above_hull_meV_per_atom": 80, "magnetic_order": "antiferromagnetic"}, "notes_on_the_results": {"notes": ["The remaining notes are on the crystal's structure and ground state.", "The crystal's structure is within 0.1 Å of space group Cm.", "The crystal's relaxation began in space group P3m1 with 11 atoms in the primitive cell, and didn't keep that symmetry."]}, "run_times": {"this_property": ["Our DFT code, r²SCAN+U+rVV10 single point with Bader charges (22 atoms, 64 k-points, spin-polarised): 4.3 min on 16 vCPUs (Intel Xeon)."]}}